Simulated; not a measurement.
{"formula": "Ca2HfSnN4", "space_group": "P2/m", "property": "orbital make-up of the electronic states", "method": {"name": "r²SCAN, with Löwdin's projections of the states", "program": "our DFT code", "known_error": "In our tests on 61 crystals, our DFT code and VASP agreed within 0.05 eV on a centre and 1 point on a share nine times in ten, but another choice of orbitals often changes a share by 10 to 60% of itself, and typically moves a centre by 0.1 eV, or by 0.3 for an early metal's d and 0.7 for a metal's p."}, "notes": ["Our DFT code projects the states on free atoms' orbitals, made orthogonal by Löwdin's method, and our own script averages over energy, so counts and shares are approximate.", "A shell's centre is the mean energy of the middle 80% of its filled states, over all its element's atoms, and its marks are the means around their 10% and 90% points. Its count includes its share of the bonds, so a formally empty shell has one too.", "What a shell has below the lowest energy that is counted, as in the 2s bands of N, O and F, is left out, so its count can be short.", "Energies are from the valence-band top, and states are counted down to −12 eV, or −17 for Sn 5s. A shell may have gaps between its marks, so its centre is a mean and needn't be a level. Weight in a distant band can pull a mark far out, and the centre too.", "The shares of the highest filled and the lowest empty state are means over any states that are degenerate with them. Those within 0.3 eV can differ, since a flatter band nearby can outweigh that state.", "The rest of the states lies in shells that aren't named, such as most elements' outer s, or in no orbital, as between the atoms. Most metals' empty p shells aren't projected on, so their neighbours' counts and shares take in part of that weight.", "The empty d shell of Ca is projected on for the shares, and not for the counts.", "The d shell of Ca is wide enough to take in part of the neighbours' states, so its weight in the filled states can be too high.", "These states are calculated without spin–orbit coupling, which would split Hf 5d and Sn 5p.", "The remaining notes are on the crystal's structure and ground state.", "The gap in r²SCAN is typically 20 to 30% too narrow, by our tests."], "structure": {"cell": {"a": 5.728, "b": 3.281, "c": 5.915, "beta": 109.63}, "sites": [["Ca", "1a", 0, 0, 0], ["Ca", "1e", 0.5, 0.5, 0], ["Hf", "1f", 0, 0.5, 0.5], ["Sn", "1g", 0.5, 0, 0.5], ["N", "2m", 0.2302, 0, 0.719], ["N", "2n", 0.2607, 0.5, 0.2854]], "relaxed_in": "r²SCAN", "starting_structure": "a calculated one from the Alexandria database"}, "values": {"filled_shells": {"Hf 5d": {"electrons_per_atom": 1.9, "centre_eV": -2.85, "lower_mark_eV": -5.0, "upper_mark_eV": -1.4}, "Sn 5s": {"electrons_per_atom": 1.0, "centre_eV": -8.0, "lower_mark_eV": -14.8, "upper_mark_eV": -5.4}, "Sn 5p": {"electrons_per_atom": 1.2, "centre_eV": -3.63, "lower_mark_eV": -4.5, "upper_mark_eV": -2.2}, "N 2p": {"electrons_per_atom": 4.5, "centre_eV": -2.12, "lower_mark_eV": -4.5, "upper_mark_eV": -0.7}}, "shares_within_0.3_eV_of_the_valence_band_top_percent": {"N 2p": 92, "Ca 3d": 3, "Hf 5d": 1, "the rest": 3}, "shares_within_0.3_eV_of_the_conduction_band_bottom_percent": {"Hf 5d": 40, "Ca 3d": 33, "Sn 5s": 14, "N 2p": 9, "the rest": 3}, "shares_of_the_highest_filled_state_percent": {"N 2p": 97, "the rest": 3}, "shares_of_the_lowest_empty_state_percent": {"Hf 5d": 39, "Ca 3d": 32, "Sn 5s": 18, "N 2p": 8, "the rest": 3}}, "ground_state": {"method": "r²SCAN", "program": "our DFT code", "energy_above_hull_meV_per_atom": 46, "magnetic_order": "none"}, "run_times": {"this_property": ["Our DFT code, r²SCAN single point with density of states, 2 runs (8 atoms, 200 k-points, 1,870-point k-mesh for the density of states): 13 to 19 s each on 16 vCPUs (AMD EPYC).", "Of these, the runs added for the analysis of the shells (methods run: r²SCAN) used 3.5 vCPU-minutes.", "Of these, the runs added for the analysis of the band edges (methods run: r²SCAN) used 5.1 vCPU-minutes.", "A calculation may also rest on runs that weren't added for it."]}}